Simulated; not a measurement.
{"formula": "Ba2In2As2P", "space_group": "C2/m", "property": "optical response and colour of a metal", "method": {"name": "r²SCAN+rVV10", "program": "dft", "known_error": "In our tests on 21 metals, its reflectance near 633 nm missed the measured one by 4 percentage points in the median, but by 19 to 28 in copper, TiN and AuAl₂, and in an earlier test by 38 in VN."}, "notes": ["The spectrum is that of independent particles, without local fields or spin–orbit coupling. The free electrons' damping isn't calculated, but taken as 0.1 eV. The transitions between bands are smeared by 0.1 eV, and their lifetimes, which would smooth peaks and dips, are left out.", "A reflectance is a flat surface's at normal incidence, and the colour is that of its mirror reflection in daylight. They and ε are means over polarisations. The film is free-standing and has that mean ε, and the sunlight is AM1.5G. The sphere is far smaller than the wavelength, and a value for a range is a mean over photon energy.", "The lowest plasmon is taken as the first energy at which ε₁ rises through zero with an ε₂ under 2, or under 5 if that zero is sharp. The strongest peak of energy loss can lie far higher. Over 8 eV ε₁ often grazes zero, so the plasmon can be many eV wide, and another zero could have counted. Its energy hasn't been tested against measurement."], "structure": {"cell": {"a": 15.055, "b": 4.392, "c": 6.699, "beta": 104.55}, "sites": [["Ba", "4i", 0.3492, 0, 0.8021], ["In", "4i", 0.0744, 0, 0.6931], ["As", "4i", 0.324, 0, 0.2901], ["P", "2a", 0, 0, 0]], "relaxed_in": "r²SCAN+rVV10", "starting_structure": "a calculated one from the Alexandria database"}, "values": {"unscreened_plasma_energy_of_free_electrons_eV": 2.07, "least_unscreened_plasma_energy_over_polarisations_eV": 1.33, "polarisation_of_plasmon_and_onset": "in the direction in which the crystal conducts best", "lowest_plasmon_eV": 11.28, "interband_onset_eV": null, "reflectance_percent": {"450 nm": 37, "550 nm": 33, "633 nm": 31, "650 nm": 30}, "permittivity_at_633_nm": {"ε1": 11, "ε2": 5.2}, "interband_ε2": {"0.5 eV": 5.1, "0.75 eV": 5.4, "1 eV": 7.0, "1.25 eV": 5.3, "1.5 eV": 3.9, "2 eV": 5.5, "3 eV": 11, "5 eV": 7.9}, "colour_CIELAB": {"L*": 64, "a*": 0, "b*": -5, "C*": 5}, "sunlight_absorbed_by_an_opaque_piece_percent": 68, "daylight_through_a_10_nm_film_percent": 45, "width_of_hyperbolic_range_eV": 0.09, "absorption_of_a_small_sphere_in_water_um2_per_um3": {"400 to 700 nm": 8.6, "700 to 1350 nm": 5.7}, "mean_interband_ε2_from_800_to_2500_nm": 5.5}, "ground_state": {"method": "r²SCAN+rVV10", "program": "dft", "energy_above_hull_meV_per_atom": 70, "magnetic_order": "none"}, "notes_on_the_results": {"notes": ["The free electrons' plasma energy is 2.07 eV (2.7 nearly perpendicular to the ab plane, 2.0 along b and 1.3 at 4° from a). The plasmon is given for light polarised in the direction in which the crystal conducts best. That polarisation's ε₁ first rises through zero at 0.82 eV, but with an ε₂ of 6.2 that is too damped to count as a plasmon. The lowest zero that is sharp, or has little loss, is the plasmon at 11.28 eV.", "Up to 8 eV, the mean ε₂ of the transitions between bands has local peaks of 7.2 at 1.0 eV and 12 at 3.7 eV. For light polarised in the direction in which the crystal conducts best, the ε₂ of the transitions between bands is already over 1 at 0.3 eV, the lowest energy that is looked at, so no onset is given. A clear window, in which it stays under 1 just above the plasmon, is looked for only where the plasmon lies under 5 eV.", "At 633 nm, by axis, ε is 6.4 + 2.9i at 38° from c, 12 + 6.4i at 24° from a and 15 + 6.3i along b. Depending on the polarisation, the reflectance runs from 21 to 37%, a contrast of 16 points.", "Between 0.5 and 5 eV, a small sphere of it in water absorbs with its most prominent peak at 1.08 eV, where its cross-section for each volume is 6.7 μm² per μm³ and ε is 1.3 + 6.2i for the polarisation that absorbs most. By 5 eV that cross-section has risen further, to 62. The sphere's plasmon needs ε₁ near −3.5 and a small ε₂.", "From 0.51 eV to 0.60 eV the crystal is hyperbolic: ε₁ is negative for one polarisation and positive for another, and in both larger in size than ε₂. The loss matters least at 0.55 eV, where ε is −12 + 9.6i nearly perpendicular to the ab plane and 8.2 + 6.6i at 4° from a. Its lower end is set by the positive ε₁, and just beyond it ε is 7.2 + 7.3i at 5° from a. Its upper end is set by the negative ε₁, and just beyond it ε is −8.1 + 8.5i perpendicular to the ab plane."]}, "run_times": {"this_property": ["r²SCAN+rVV10 single point with independent-particle optics (7 atoms, 315 k-points, 109 bands, k·p interpolation between the k-points): 23 s on 16 vCPUs (AMD EPYC)."]}}